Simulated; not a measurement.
{"material": "Fm-3m HfO₂(111), distorted by relaxation, on Fm-3m Ir(111)", "what": "A dielectric film's permittivity, and the inverse capacitance of its ideal interface, calculated in r²SCAN+rVV10", "check_against_measurements": "The interface capacitance from this method failed its check against measurements, so it is only an ideal, abrupt interface's and shouldn't be taken for a real device's. On six measured capacitors it did worse than guessing, being about 60 m²/F too low for two of amorphous Al₂O₃, for which sapphire stood in, and from 7 too low to 9 too high for the others. The permittivities were far better than guessing, but also missed the bars that were set beforehand: the static one through a few crystals with soft modes, and the electronic one narrowly.", "cell": {"method": "Both lattices are from r²SCAN+rVV10 in VASP, and the electrode is strained to fit the film. This is the pair's smallest fit, whose faces needn't be those that would grow. The learned potential PET-MAD, with D3's dispersion, relaxed 32 placings and chose the endings and how the two lie. r²SCAN+rVV10 in our DFT code then relaxed the stack to 0.01 eV/Å, within any symmetry that it nearly had, and with the electrode's last 3 Å held where that potential left it. The DFT runs have no spin. It wasn't searched for unstable modes, and nothing tests whether the two would react.", "film": {"bulk_lattice_lengths_A": [5.038, 5.038, 5.038], "atoms": 96, "thickness_between_outer_atoms_A": 22.4, "plane_at_the_interface_before_relaxing": "4 O"}, "electrode": {"bulk_lattice_lengths_A": [3.833, 3.833, 3.833], "atoms": 35, "thickness_between_outer_atoms_A": 8.9, "plane_at_the_interface_before_relaxing": "7 Ir", "strain_in_the_plane": "−0.6% and −0.6%"}, "shortest_distance_across": "2.12 Å, from the electrode's Ir to the film's O"}, "warnings": ["Some of these results are doubtful; see the notes after them."], "definitions": "The permittivity is along the film's normal. For a film of thickness t, 1/C per area is t/(ε ε₀) plus this one interface's inverse capacitance, and a capacitor's other interface adds its own. t counts from where the film would begin if all its atoms had the density of its middle, and each Å by which that plane is moved into the film adds 11.29/ε m²/F. A negative value only means that the film acts thinner than t. The added oxide thickness is the same quantity in Å of SiO₂. The electrode's imperfect screening is included. A small part of that, the Fermi level's rise within its bands, was worked out from its levels outside the program. Here t counts from 1.48 Å above the electrode's highest atom. Our DFT code's own output counts t from the input's dielectric_boundary, midway between the two sides, and lacks that small part, so it prints another value.", "with_relaxed_ions": {"method": "r²SCAN+rVV10, on 4×4 k-points with 0.15 eV of Gaussian smearing. A charged sheet over the film draws in 3×10¹² electrons per cm², and the values come from a straight line through the potential's change in the film. The ions relax in its field, at 0 K, with the film free along its normal and in shear but clamped in its plane. Constant forces cancel those that the first relaxation left.", "program": "Our DFT code (PAW, 500 eV)", "known_error": "The permittivity was a median of 4% from measurements at room temperature, on 39 crystals, but four of the five measured above 30 came out 18 to 110% too high. The inverse capacitance failed its check, and in trials on about 40 stacks a thicker film, a tighter relaxation or an electrode's finer k-mesh moved it by up to 0.8 m²/F, but for one that then fell into another structure.", "warnings": ["Some of these results are doubtful; see the notes after them."], "errors_from_the_lines_bend_and_any_leak_alone": {"permittivity": 0.7, "inverse_capacitance_m2_per_F": 0.07}, "static_permittivity": 37.6, "inverse_interface_capacitance_m2_per_F": 0.7, "added_oxide_thickness_A": 0.2, "notes_on_the_results": {"warnings": ["The gate stack's results may be inaccurate because the permittivity varies by 1.9% near the middle of the film. Use a thicker film of one material.", "So high a permittivity rests on a soft mode, and is very sensitive to the lattice and the temperature."]}}, "with_frozen_ions": {"method": "r²SCAN+rVV10, on 4×4 k-points with 0.15 eV of Gaussian smearing. A charged sheet over the film draws in 3×10¹² electrons per cm², and the values come from a straight line through the potential's change in the film. The ions are frozen.", "program": "Our DFT code (PAW, 500 eV)", "known_error": "The permittivity was 5% too high on average, against 36 measured crystals. This inverse capacitance wasn't compared with measurements. A k-mesh twice as fine moved it by up to 0.3 m²/F on ten electrodes. VASP repeated it within 0.5 on five of the six stacks that had a value in both codes.", "errors_from_the_lines_bend_and_any_leak_alone": {"permittivity": 0.005, "inverse_capacitance_m2_per_F": 0.03}, "electronic_permittivity": 4.82, "inverse_interface_capacitance_m2_per_F": 0.1, "added_oxide_thickness_A": 0.0}, "bulk_crystal": {"method": "The dielectric response of the film's bulk crystal in r²SCAN+rVV10, along the film's normal, at 0 K and in a fixed cell", "program": "our DFT code", "known_error": "Against measurements, the electronic value was 5% too high on average (41 crystals). The static one was a median of 5% off (43), but up to 60% too high where a mode is soft, and over three times too high in rutile.", "pressure_at_this_lattice_GPa": 1.4, "static_permittivity": 31.9, "electronic_permittivity": 4.93}, "structure": {"about": "As relaxed above. The first 96 atoms are the film's.", "cell_in_the_plane_A": [[7.125, 0.0], [-3.562, 6.17]], "symbols": "O Hf O O Hf O O Hf O O Hf O O Hf O O Hf O O Hf O O Hf O O Hf O O Hf O O Hf O O Hf O O Hf O O Hf O O Hf O O Hf O O Hf O O Hf O O Hf O O Hf O O Hf O O Hf O O Hf O O Hf O O Hf O O Hf O O Hf O O Hf O O Hf O O Hf O O Hf O O Hf O Ir Ir Ir Ir Ir Ir Ir Ir Ir Ir Ir Ir Ir Ir Ir Ir Ir Ir Ir Ir Ir Ir Ir Ir Ir Ir Ir Ir Ir Ir Ir Ir Ir Ir Ir", "positions_A": "1.78 0.92 39.17; -0.03 2.04 38.40; -3.72 6.26 37.61; 0.13 2.13 36.22; 3.57 6.17 35.52; 1.78 0.83 34.71; -0.14 0.08 33.25; 1.78 1.03 32.57; 0.19 2.17 31.75; 1.78 0.86 30.31; 0.00 2.06 29.63; -0.19 0.11 28.80; 0.15 2.14 27.36; -0.01 0.00 26.68; 1.78 0.81 25.85; -0.16 0.09 24.40; 1.78 1.03 23.73; 0.19 2.17 22.89; 1.78 0.84 21.45; 0.02 2.08 20.77; 6.92 0.13 19.92; 0.23 2.23 18.46; 3.53 6.15 17.86; 1.70 0.72 16.93; -0.10 4.17 39.17; -1.78 5.14 38.49; -1.78 2.91 37.61; -1.78 5.14 36.43; 5.34 3.10 35.52; -0.17 4.21 34.71; -1.78 2.92 33.25; 0.00 4.11 32.57; -1.78 5.14 32.08; -0.15 4.20 30.31; -1.78 5.14 29.60; -1.78 2.87 28.80; -1.78 5.14 27.58; -1.78 3.08 26.68; -0.19 4.22 25.85; -1.78 2.91 24.40; -0.01 4.12 23.73; -1.78 5.14 23.24; -0.17 4.21 21.45; -1.78 5.14 20.76; 5.33 2.85 19.92; -1.78 5.14 18.76; -1.75 3.07 17.86; -0.23 4.34 16.93; 5.34 1.03 39.34; 3.58 2.04 38.40; 0.15 6.26 37.61; 3.43 2.13 36.22; -0.01 6.17 35.52; 5.34 1.03 35.01; 3.70 0.08 33.25; 5.34 1.03 32.56; 3.37 2.17 31.75; 5.34 1.03 30.54; 3.56 2.06 29.63; 3.75 0.11 28.80; 3.41 2.14 27.36; 3.56 0.00 26.68; 5.34 1.03 26.19; 3.71 0.09 24.40; 5.34 1.03 23.68; 3.37 2.17 22.89; 5.34 1.03 21.67; 3.53 2.07 20.77; 3.77 0.11 19.92; 3.30 2.17 18.46; 3.56 0.04 17.86; 5.34 1.03 17.48; 3.66 4.17 39.17; 1.78 5.17 38.40; 1.78 3.09 37.88; 1.78 4.99 36.22; 1.78 3.09 35.54; 3.73 4.21 34.71; 1.78 3.09 33.50; 3.56 4.11 32.57; 1.78 4.93 31.75; 3.71 4.20 30.31; 1.78 5.14 29.63; 1.78 3.09 29.13; 1.78 4.97 27.36; 1.78 3.09 26.65; 3.75 4.22 25.85; 1.78 3.09 24.63; 3.56 4.12 23.73; 1.78 4.92 22.89; 3.72 4.21 21.45; 1.78 5.11 20.77; 1.78 3.09 20.43; 1.81 4.86 18.46; 1.78 3.09 17.43; 3.87 4.20 16.93; 2.29 1.62 6.00; 1.78 3.09 8.18; 0.76 1.91 10.39; 2.29 1.61 12.58; 1.78 3.09 14.75; -0.26 0.74 6.00; -0.77 2.20 8.18; 5.34 1.03 10.37; -0.24 0.73 12.61; -0.77 2.19 14.75; -1.78 5.14 6.00; 1.27 0.44 8.18; 3.82 5.44 10.39; -1.78 5.14 12.67; 1.27 0.48 14.86; 0.76 6.02 6.00; 3.81 1.32 8.18; 2.80 0.14 10.39; 0.75 6.01 12.61; 3.83 1.32 14.75; 2.80 4.26 6.00; 2.29 5.73 8.18; 1.27 4.56 10.39; 2.80 4.27 12.58; 2.28 5.74 14.75; 4.83 2.50 6.00; 4.32 3.97 8.18; 3.31 2.79 10.39; 4.83 2.51 12.61; 4.29 3.95 14.86; 0.25 3.38 6.00; -0.26 4.85 8.18; -1.28 3.67 10.39; 0.25 3.38 12.58; -0.23 4.83 14.86"}, "notes_on_the_results": {"warnings": ["In the film's middle, bonds have changed by 0.10 Å rms and the spacing by +1.4%. So it is no longer quite the named crystal."]}, "run_times": ["structure search with the learned potential PET-MAD and D3 (131 atoms): 334 s on 16 vCPUs (AMD EPYC).", "r²SCAN+rVV10 relaxation of the stack in our DFT code (131 atoms): 383 s on 16 vCPUs (AMD EPYC).", "r²SCAN+rVV10 gating of the stack with frozen ions in our DFT code (131 atoms): 481 s on 16 vCPUs (AMD EPYC).", "r²SCAN+rVV10 gating of the stack with relaxed ions in our DFT code (131 atoms): 987 s on 32 vCPUs (AMD EPYC).", "r²SCAN+rVV10 dielectric response of the bulk crystal in our DFT code (3 atoms): 16 s on 16 vCPUs (AMD EPYC)."]}